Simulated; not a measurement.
{"formula": "Y2Sc2BiSb", "space_group": "I4mm", "property": "Bader charges", "method": {"name": "r²SCAN+rVV10, with Bader's analysis of the density", "program": "our DFT code", "known_error": "In our tests on over 100 crystals, our DFT code's and VASP's mean charges of an element differed by 0.01 e in the median, and by about 0.3 e at most, in perchlorates, where our DFT code's match a calculation with all the electrons."}, "notes": ["A Bader charge is not an oxidation state: in a salt it's usually smaller, and in an alloy it also counts how the atoms share the space.", "Our own script averages the atoms' charges, and gives any maximum of the density on a bond between two like atoms of a non-metal or metalloid to those atoms.", "Electrons between the atoms, as in an electride, count as an atom's unless the density has a maximum there.", "The values leave out spin–orbit coupling.", "The remaining notes are on the crystal's structure and ground state.", "r²SCAN+rVV10 can give a metal moments that are too large, or that the real one lacks, and can choose the wrong order."], "values": {"mean_charges_e": {"Y": 1.45, "Sc": 0.79, "Bi": -2.18, "Sb": -2.3}, "mean_basin_volumes_Å3": {"Y": 19.1, "Sc": 17.5, "Bi": 42.8, "Sb": 41.5}}, "structure": {"cell": {"a": 4.365, "c": 16.538}, "sites": [["Y", "2a", 0, 0, 0], ["Y", "2a", 0, 0, 0.3532], ["Sc", "4b", 0, 0.5, 0.1725], ["Bi", "2a", 0, 0, 0.8064], ["Sb", "2a", 0, 0, 0.5435]], "relaxed_in": "r²SCAN+rVV10", "starting_structure": "a calculated one from the Open Quantum Materials Database"}, "ground_state": {"method": "r²SCAN+rVV10", "program": "our DFT code", "energy_above_hull_meV_per_atom": 22, "magnetic_order": "ferromagnetic"}, "run_times": {"this_property": ["Our DFT code, r²SCAN+rVV10 single point with Bader charges (6 atoms, 512 k-points, spin-polarised): 1.7 min on 4 vCPUs (AMD EPYC)."]}}